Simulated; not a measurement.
{"formula": "InTe", "space_group": "I4/mcm", "property": "phonon-limited electrical resistivity", "method": {"name": "An attempt at harmonic phonons and their coupling to the electrons by linear response in r²SCAN, without spin–orbit coupling", "program": "dft", "known_error": "In our tests it gave 0.35 to 1.6 times the measured resistivities of 37 compounds, and typically 0.85 times."}, "notes": ["The run wasn't on the structure given, but on the one to which it relaxes again in r²SCAN without dispersion forces.", "The remaining notes are on the crystal's structure and ground state.", "A real form can lie above another if it is made at high pressure or temperature. DFT can also misrank two forms, as r²SCAN puts rutile above anatase, and hcp Co above bcc."], "caution": "The crystal's structure or ground state is in some doubt; see the notes after the results.", "values": {"resistivity_300K_microohm_cm": null}, "structure": {"cell": {"a": 8.464, "c": 7.159}, "sites": [["In", "4a", 0, 0, 0.25], ["In", "4b", 0, 0.5, 0.25], ["Te", "8h", 0.1827, 0.6827, 0]], "relaxed_in": "r²SCAN+rVV10", "starting_structure": "a calculated one from the Materials Project"}, "ground_state": {"method": "r²SCAN+rVV10", "program": "dft", "energy_above_hull_meV_per_atom": 67, "magnetic_order": "none"}, "notes_on_the_results": {"notes": ["No value is given. On its mesh of k-points, and without spin–orbit coupling, r²SCAN gives it a gap of about 0.3 eV, so the linear response wasn't started. The crystal may be a semiconductor, or a semimetal whose small pockets that mesh misses.", "The remaining notes are on the crystal's structure and ground state.", "The crystal lies 67 meV per atom above another structure of this formula, one built by analogy with a form of InSe, in space group R3m.", "The ground state's bands, in r²SCAN+rVV10, touch or overlap only slightly, and that functional can close a real gap."]}, "run_times": {"this_property": ["r²SCAN single point (8 atoms, 32 k-points): 7 s on 4 vCPUs (AMD EPYC).", "r²SCAN relaxation, 2 runs (8 atoms): 11 s (144 k-points, 2 steps) and 14 s (72 k-points, 5 steps) on 4 vCPUs (AMD EPYC).", "Together these used 2.1 vCPU-minutes."]}}